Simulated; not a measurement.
{"formula": "K3LiPu2O9", "space_group": "P-3m1", "property": "effective masses", "method": {"name": "r²SCAN without spin–orbit coupling or phonons, as the bare bands' conductivity masses, averaged over each edge's carriers at 300 K", "program": "The DFT code and BoltzTraP2 26.3.1", "known_error": "We have no test on magnets or on bands as narrow as its electrons', whose masses depend strongly on the functional, and whose real carriers often hop as small polarons."}, "notes": ["A carrier's mass is the harmonic mean over directions.", "The distance to the next band is the least at one k-point, among the states within 0.1 eV of the edge.", "The moments are held in their order, which a real crystal may have lost at 300 K. Another order, even of nearly the same energy, can halve or double a heavy mass.", "In reality an actinide's 5f bands are much changed by spin–orbit coupling and by correlation, which are left out, so the figures for any edge that is made of them are only a rough guide.", "The remaining notes are on the crystal's structure and ground state.", "A partly filled 5f shell has several states in r²SCAN, and a calculation can end in one that is up to 0.1 eV per atom above the lowest, with another gap and another ranking of the magnetic orders.", "r²SCAN puts the filled 5f levels of plutonium too high and the empty ones too low, so the real gap may be much wider than r²SCAN's, as it was by 1.5 to 2 eV in our tests of three dioxides.", "With spin–orbit coupling a gap in r²SCAN is usually too narrow, so it needn't be nearer the real one than the gap without.", "r²SCAN can choose the wrong magnetic order, or give one to a crystal that really has none."], "caution": "Some of these results are doubtful; see the notes after them.", "values": {"electron_mass_mₑ": 4.0, "electron_masses_by_direction_mₑ": {"in the ab plane": 2.8, "along c": 36}, "electron_density_of_states_mass_mₑ": 7.3, "effective_density_of_conduction_states_at_300_K_per_cm3": 4.9e+20, "conduction_bottom_at": "A", "distance_to_the_next_conduction_band_of_its_spin_eV": 0.0, "hole_mass_mₑ": 2.7, "hole_masses_by_direction_mₑ": {"in the ab plane": 4.4, "along c": 1.6}, "hole_density_of_states_mass_mₑ": 6.7, "effective_density_of_valence_states_at_300_K_per_cm3": 4.4e+20, "valence_top_at": "A", "distance_to_the_next_valence_band_of_its_spin_eV": 0.0}, "structure": {"cell": {"a": 5.882, "c": 7.246}, "sites": [["K", "1a", 0, 0, 0], ["K", "2d", "1/3", "2/3", 0.348], ["Li", "1b", 0, 0, 0.5], ["Pu", "2d", "1/3", "2/3", 0.8297], ["O", "3e", 0.5, 0, 0], ["O", "6i", 0.1781, 0.8219, 0.6806]], "relaxed_in": "r²SCAN", "starting_structure": "a calculated one from the Alexandria database"}, "ground_state": {"method": "r²SCAN", "program": "dft", "energy_above_hull_meV_per_atom": 44, "magnetic_order": "antiferromagnetic"}, "notes_on_the_results": {"notes": ["Two bands of one spin meet at the conduction bottom, to within 5 meV.", "Two bands of one spin meet at the valence top, to within 5 meV.", "The gap of these bands, 1.56 eV, is well under HSE06's, 2.71, so their edges may be other states than the real ones, or have other shapes.", "The remaining notes are on the crystal's structure and ground state.", "The ground state's moments on plutonium are the spins alone, without the orbital moments that spin–orbit coupling brings. The real moments on plutonium, and their order, may be quite different, or they may vanish."]}, "run_times": {"this_property": ["r²SCAN single point with band energies, 5 runs (15 atoms, 240 k-points, spin-polarised): from 55 s (bands at 38 k-points) to 2.0 min (bands at 221 k-points) on 16 vCPUs (Intel Xeon), summing to 8.3 min.", "BoltzTraP2, band interpolation and Boltzmann transport (15 atoms, 14 bands, 481 irreducible k-points): 9 s on 4 vCPUs (AMD EPYC).", "Together these used 2.2 vCPU-hours."]}}